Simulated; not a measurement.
{"formula": "ZrAuAl", "space_group": "P-62m", "property": "Bader charges", "method": {"name": "r²SCAN, with Bader's analysis of the density", "program": "our DFT code", "known_error": "In our tests on over 100 crystals, our DFT code's and VASP's mean charges of an element differed by 0.01 e in the median, and by about 0.3 e at most, in perchlorates, where our DFT code's match a calculation with all the electrons."}, "notes": ["Sites are numbered by element in the order of the structure's list, and are given only where an element's atoms differ by 0.05 e or more.", "A Bader charge is not an oxidation state: in a salt it's usually smaller, and in an alloy it also counts how the atoms share the space.", "Our own script averages the atoms' charges, and gives any maximum of the density on a bond between two like atoms of a non-metal or metalloid to those atoms.", "Electrons between the atoms, as in an electride, count as an atom's unless the density has a maximum there.", "The values leave out spin–orbit coupling."], "structure": {"cell": {"a": 6.834, "c": 4.129}, "sites": [["Zr", "3f", 0.4169, 0, 0], ["Au", "1a", 0, 0, 0], ["Au", "2d", "1/3", "2/3", 0.5], ["Al", "3g", 0.7504, 0, 0.5]], "relaxed_in": "r²SCAN", "starting_structure": "a calculated one from the Open Quantum Materials Database"}, "values": {"mean_charges_e": {"Zr": 1.67, "Au": -3.11, "Al": 1.44}, "charges_of_unlike_sites_e": {"Au1": -3.32, "Au2": -3.0}, "mean_basin_volumes_Å3": {"Zr": 14.7, "Au": 31.6, "Al": 9.4}}, "ground_state": {"method": "r²SCAN", "program": "our DFT code", "energy_above_hull_meV_per_atom": 0, "magnetic_order": "none"}, "run_times": {"this_property": ["Our DFT code, r²SCAN single point with Bader charges (9 atoms, 768 k-points): 49 s on 4 vCPUs (Intel Xeon)."]}}